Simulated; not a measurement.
{"material": "amorphous Si₁O₀.₄₄N₁.₀₄ on Ga₂AsP", "family": "amorphous insulators on silicon, germanium and other cubic channels", "design": {"channel": "Ga2AsP", "host": "Si", "guest": "Si", "share": 0.4, "nitrogen": 0.7}, "what": "one periodic stack of amorphous Si₁O₀.₄₄N₁.₀₄ and Ga₂AsP(001), with two interfaces", "formula": "Ga48As20N72O30P20Si63", "method": "A stack is periodic, with two abrupt interfaces on Ga₂AsP(001), and has no native oxide, interlayer, hydrogen or fixed charge. Both of the channel's faces end in Ga. The insulator has just enough extra anions to take the electrons of the faces' cut bonds. The channel is an unstrained, ordered cell of eight atoms, and not a random alloy. The insulator was melted and quenched between the faces by the learned potential PET-MAD, with every mass set to 25 u, under restraints that keep the channel whole, its back bonds free of anions, the anions apart and the film unpolarised. Then r²SCAN relaxed it for up to about eight steps at one k-point, with the channel's inner planes held, and lined up the two sides by the potentials at their atoms. The insulator's edges are medians over 5 cells of the glass alone, which PET-MAD quenched and r²SCAN relaxed. They are from PBE0 with 1/ε∞ of exact exchange, in one snapshot of PET-MAD's zero-point and 300 K vibrations. The channel's edges are HSE06's at r²SCAN's lattice, with the valence edge raised as spin–orbit coupling raises r²SCAN's. The code is our DFT code, but for the channel's lattice and spin–orbit shift and the glass's ε∞, which are VASP's.", "check_against_measurements": {"summary": "This method failed its check, against internal photoemission from one group on 12 channels and photoemission from seven groups on silicon. Between channels, a change in the insulator's conduction edge over the channel's valence edge was 0.68 eV off (root mean square), where 0.5 was allowed and predicting no change gives 0.70. A change of insulator was 0.69 eV off for electrons, against 0.64, and 0.87 for holes, against 0.92. Without silica, both were about twice as far off as predicting no change. Against internal photoemission, the conduction edges of insulators other than silica lay 0.5 eV too low on silicon, on average, and 0.5 eV too high on germanium. Barriers for holes were 0.7 eV too high on average, and Al₂O₃'s and HfO₂'s on silicon 0.9 to 2.3 eV too high. Nine of the alloy channels weren't compared, SiGe among them. The channel's gap, which the barrier for electrons subtracts, is unchecked, as are the density, the permittivity and the bonds.", "properties": {}}, "caveats": ["The potential feels no long-range field, and it sets where the ions near the interface end up, and so the interface's dipole. Melting eight pairs again in r²SCAN moved their mean barriers by up to 0.7 eV, and the standard errors leave that out.", "A stack has a gap if r²SCAN gives it over 0.3 eV at its one k-point. The others are averaged in, and the mean is unsound if they are the majority.", "By our own rule, a cell is partly crystallised if its cations' strongest Bragg peak is over half a perfect crystal's. Glassy ones have 0.15 to 0.4 of it, and some lie between.", "The hybrid's gaps of these glasses can miss those of real films by about 2 eV either way. Silica's is 9.9 eV against a measured 8.9 (Afanas'ev and Stesmans, 2000)."], "this_stack": {"electron_barrier_ev": 1.699, "hole_barrier_ev": 2.274, "r2scan_gap_at_one_k_point_ev": 1.394}, "mean_of_all_stacks": {"electron_barrier_ev": 2.354, "hole_barrier_ev": 1.619, "percent_with_a_gap": 60.0}, "partly_crystallised": false, "strongest_bragg_peak_of_the_cations": 0.193, "mean_atom_of_the_channel_faces": {"bonds_to_insulator_anions": 1.75, "bonds_to_insulator_cations": 0.188, "bonds_along_the_face": 0.0, "share_with_under_four_bonds": 0.25}, "largest_force_left_ev_angstrom": 0.062, "quench_ps": 13.8, "structure_from_learned_potential": {"lattice_angstrom": [[11.115, 0.0, 0.0], [0.0, 11.115, 0.0], [0.0, 0.0, 32.883]], "sites_fractional": [["Ga", 0.993, 0.0086, 0.4138], ["Ga", 0.2085, 0.2214, 0.4248], ["Ga", 0.9747, 0.4611, 0.4147], ["Ga", 0.2405, 0.7672, 0.4218], ["Ga", 0.4456, 0.9718, 0.4199], ["Ga", 0.7639, 0.2713, 0.4197], ["Ga", 0.484, 0.5012, 0.4248], ["Ga", 0.7854, 0.7927, 0.4334], ["P", 0.1266, 0.3681, 0.3785], ["As", 0.3684, 0.1347, 0.3815], ["P", 0.1196, 0.8748, 0.3761], ["As", 0.372, 0.6345, 0.3817], ["P", 0.62, 0.3869, 0.3825], ["As", 0.8663, 0.1345, 0.3745], ["P", 0.6167, 0.8717, 0.3887], ["As", 0.8721, 0.6332, 0.3856], ["Ga", 0.0035, 0.2499, 0.3353], ["Ga", 0.2456, 0.0008, 0.3373], ["Ga", 0.0025, 0.744, 0.3377], ["Ga", 0.2459, 0.5012, 0.3383], ["Ga", 0.5079, 0.2531, 0.3389], ["Ga", 0.7382, 0.9977, 0.3394], ["Ga", 0.5071, 0.7511, 0.3391], ["Ga", 0.7447, 0.5066, 0.3397], ["P", 0.125, 0.125, 0.2958], ["As", 0.375, 0.375, 0.2958], ["P", 0.125, 0.625, 0.2958], ["As", 0.375, 0.875, 0.2958], ["P", 0.625, 0.125, 0.2958], ["As", 0.875, 0.375, 0.2958], ["P", 0.625, 0.625, 0.2958], ["As", 0.875, 0.875, 0.2958], ["Ga", 0.0044, 0.0, 0.2535], ["Ga", 0.2456, 0.25, 0.2535], ["Ga", 0.0044, 0.5, 0.2535], ["Ga", 0.2456, 0.75, 0.2535], ["Ga", 0.5044, 0.0, 0.2535], ["Ga", 0.7456, 0.25, 0.2535], ["Ga", 0.5044, 0.5, 0.2535], ["Ga", 0.7456, 0.75, 0.2535], ["P", 0.125, 0.375, 0.2113], ["As", 0.375, 0.125, 0.2113], ["P", 0.125, 0.875, 0.2113], ["As", 0.375, 0.625, 0.2113], ["P", 0.625, 0.375, 0.2113], ["As", 0.875, 0.125, 0.2113], ["P", 0.625, 0.875, 0.2113], ["As", 0.875, 0.625, 0.2113], ["Ga", 0.0044, 0.25, 0.169], ["Ga", 0.2456, 0.0, 0.169], ["Ga", 0.0044, 0.75, 0.169], ["Ga", 0.2456, 0.5, 0.169], ["Ga", 0.5044, 0.25, 0.169], ["Ga", 0.7456, 0.0, 0.169], ["Ga", 0.5044, 0.75, 0.169], ["Ga", 0.7456, 0.5, 0.169], ["P", 0.125, 0.125, 0.1268], ["As", 0.375, 0.375, 0.1268], ["P", 0.125, 0.625, 0.1268], ["As", 0.375, 0.875, 0.1268], ["P", 0.625, 0.125, 0.1268], ["As", 0.875, 0.375, 0.1268], ["P", 0.625, 0.625, 0.1268], ["As", 0.875, 0.875, 0.1268], ["Ga", 0.0105, 0.0001, 0.0853], ["Ga", 0.249, 0.2472, 0.0806], ["Ga", 0.0091, 0.4915, 0.082], ["Ga", 0.2548, 0.7435, 0.0844], ["Ga", 0.5025, 0.002, 0.0817], ["Ga", 0.7521, 0.2469, 0.0865], ["Ga", 0.5095, 0.4952, 0.083], ["Ga", 0.749, 0.7445, 0.0854], ["P", 0.1255, 0.3657, 0.0334], ["As", 0.3816, 0.1298, 0.034], ["P", 0.1443, 0.8826, 0.0458], ["As", 0.3817, 0.6222, 0.0394], ["P", 0.6476, 0.3764, 0.0446], ["As", 0.8832, 0.1288, 0.0438], ["P", 0.6266, 0.8678, 0.0426], ["As", 0.88, 0.6216, 0.0433], ["Ga", 0.9988, 0.2323, 0.988], ["Ga", 0.2293, 0.0099, 0.9932], ["Ga", 0.0139, 0.7589, 0.0104], ["Ga", 0.2686, 0.4871, 0.9957], ["Ga", 0.5463, 0.252, 0.9992], ["Ga", 0.7912, 0.9558, 0.0113], ["Ga", 0.521, 0.7402, 0.9957], ["Ga", 0.736, 0.5259, 0.9971], ["N", 0.2359, 0.9402, 0.5984], ["N", 0.3361, 0.217, 0.8263], ["N", 0.0324, 0.8827, 0.6428], ["Si", 0.2245, 0.4412, 0.6755], ["O", 0.229, 0.6786, 0.6077], ["Si", 0.0139, 0.1462, 0.7053], ["Si", 0.5235, 0.8804, 0.5595], ["Si", 0.6635, 0.5862, 0.9257], ["O", 0.6708, 0.2019, 0.4579], ["N", 0.2308, 0.4194, 0.6236], ["Si", 0.0023, 0.549, 0.5427], ["O", 0.6617, 0.5254, 0.743], ["O", 0.5107, 0.5312, 0.5556], ["Si", 0.7659, 0.0312, 0.555], ["N", 0.7876, 0.3235, 0.5214], ["Si", 0.9334, 0.2555, 0.7841], ["N", 0.0775, 0.0885, 0.9647], ["N", 0.7023, 0.7391, 0.719], ["Si", 0.802, 0.0159, 0.7502], ["Si", 0.5566, 0.1417, 0.9098], ["Si", 0.2938, 0.7938, 0.5865], ["O", 0.1872, 0.6731, 0.4632], ["N", 0.3293, 0.1797, 0.5928], ["N", 0.4456, 0.2563, 0.9032], ["O", 0.3199, 0.6459, 0.8267], ["Si", 0.1504, 0.7461, 0.5041], ["N", 0.7072, 0.1435, 0.8872], ["Si", 0.7271, 0.7293, 0.8482], ["Si", 0.4942, 0.9058, 0.8534], ["Si", 0.1724, 0.1834, 0.8249], ["N", 0.7324, 0.0577, 0.8007], ["Si", 0.2961, 0.0519, 0.5653], ["Si", 0.5807, 0.6461, 0.7285], ["N", 0.8756, 0.9308, 0.4444], ["N", 0.9104, 0.1429, 0.7457], ["Si", 0.1051, 0.9846, 0.6187], ["N", 0.3852, 0.8199, 0.8773], ["N", 0.8458, 0.3919, 0.7878], ["Si", 0.8023, 0.3966, 0.5672], ["O", 0.5504, 0.1017, 0.6276], ["O", 0.9826, 0.7146, 0.9146], ["O", 0.8257, 0.0493, 0.9524], ["Si", 0.3797, 0.8658, 0.508], ["N", 0.5292, 0.3262, 0.5115], ["N", 0.8485, 0.5443, 0.548], ["N", 0.8286, 0.7549, 0.4921], ["N", 0.4149, 0.9829, 0.5416], ["Si", 0.3836, 0.5521, 0.7962], ["Si", 0.5941, 0.4707, 0.8478], ["N", 0.9679, 0.7321, 0.7084], ["O", 0.9393, 0.185, 0.665], ["N", 0.0152, 0.9547, 0.9067], ["O", 0.0477, 0.5291, 0.5883], ["O", 0.0713, 0.8239, 0.7835], ["Si", 0.4434, 0.2022, 0.6291], ["Si", 0.1346, 0.9205, 0.8156], ["N", 0.6236, 0.8414, 0.8292], ["N", 0.1886, 0.3351, 0.7107], ["O", 0.9989, 0.9853, 0.8238], ["Si", 0.4553, 0.4033, 0.9282], ["Si", 0.5465, 0.489, 0.5092], ["N", 0.498, 0.004, 0.8956], ["O", 0.1228, 0.6687, 0.9787], ["Si", 0.1769, 0.9938, 0.4784], ["N", 0.7879, 0.0808, 0.6057], ["N", 0.5525, 0.4984, 0.8976], ["N", 0.4709, 0.9917, 0.8071], ["N", 0.8886, 0.2773, 0.9429], ["N", 0.1537, 0.1018, 0.701], ["Si", 0.7747, 0.1243, 0.8429], ["Si", 0.1521, 0.3303, 0.5116], ["N", 0.2049, 0.6235, 0.8993], ["Si", 0.317, 0.3392, 0.5898], ["N", 0.1133, 0.5516, 0.6693], ["N", 0.0551, 0.477, 0.9305], ["N", 0.309, 0.4418, 0.9423], ["O", 0.0503, 0.6805, 0.531], ["Si", 0.7699, 0.178, 0.9365], ["O", 0.5132, 0.3925, 0.9722], ["O", 0.6857, 0.4165, 0.5945], ["Si", 0.6571, 0.9992, 0.6203], ["N", 0.8439, 0.872, 0.7679], ["N", 0.6458, 0.9767, 0.7389], ["Si", 0.7624, 0.5237, 0.7803], ["Si", 0.5537, 0.4776, 0.5997], ["O", 0.5754, 0.6039, 0.6253], ["Si", 0.1548, 0.4006, 0.7583], ["N", 0.8952, 0.3488, 0.4456], ["Si", 0.3611, 0.6446, 0.7126], ["N", 0.2887, 0.4403, 0.7778], ["Si", 0.5327, 0.7424, 0.6398], ["N", 0.185, 0.0568, 0.5271], ["N", 0.0896, 0.2813, 0.7885], ["Si", 0.9083, 0.1745, 0.6163], ["O", 0.8616, 0.6271, 0.7705], ["O", 0.3437, 0.5128, 0.6912], ["N", 0.6611, 0.9265, 0.5728], ["N", 0.4806, 0.437, 0.8133], ["O", 0.8967, 0.4315, 0.8735], ["Si", 0.9209, 0.887, 0.4916], ["N", 0.1244, 0.0822, 0.441], ["N", 0.9153, 0.8713, 0.9845], ["O", 0.6743, 0.1181, 0.5301], ["Si", 0.1535, 0.5561, 0.6194], ["Si", 0.6159, 0.9569, 0.791], ["N", 0.6258, 0.1737, 0.9556], ["N", 0.2542, 0.2974, 0.4726], ["N", 0.7892, 0.5054, 0.9411], ["O", 0.081, 0.5261, 0.7477], ["Si", 0.3612, 0.0905, 0.7937], ["N", 0.6614, 0.5612, 0.4877], ["N", 0.0789, 0.8741, 0.4872], ["N", 0.1839, 0.1441, 0.8774], ["O", 0.8913, 0.3094, 0.5955], ["Si", 0.3948, 0.9093, 0.922], ["Si", 0.3829, 0.3266, 0.7918], ["Si", 0.0861, 0.6294, 0.9333], ["O", 0.3739, 0.201, 0.6731], ["Si", 0.0029, 0.8193, 0.8814], ["N", 0.904, 0.9982, 0.5304], ["Si", 0.9586, 0.9821, 0.9538], ["O", 0.4475, 0.8438, 0.961], ["N", 0.4491, 0.7993, 0.5983], ["O", 0.226, 0.7023, 0.7188], ["N", 0.1471, 0.8225, 0.8564], ["N", 0.6288, 0.8734, 0.6514], ["N", 0.0282, 0.2281, 0.5156], ["N", 0.2157, 0.0413, 0.8006], ["N", 0.4633, 0.3531, 0.611], ["N", 0.4833, 0.7064, 0.6881], ["Si", 0.3747, 0.3583, 0.4983], ["Si", 0.6593, 0.243, 0.5049], ["Si", 0.843, 0.7394, 0.7409], ["N", 0.6943, 0.5813, 0.8251], ["Si", 0.3085, 0.2521, 0.8783], ["N", 0.4221, 0.4945, 0.4768], ["Si", 0.8265, 0.36, 0.8395], ["N", 0.6211, 0.631, 0.9722], ["Si", 0.9388, 0.8596, 0.8058], ["Si", 0.2666, 0.7226, 0.866], ["N", 0.8322, 0.9483, 0.6953], ["Si", 0.9498, 0.861, 0.6817], ["Si", 0.6866, 0.8828, 0.6996], ["Si", 0.1427, 0.0461, 0.9155], ["N", 0.2773, 0.3751, 0.5411], ["O", 0.5152, 0.8079, 0.5144], ["Si", 0.0933, 0.6336, 0.7124], ["N", 0.3235, 0.9119, 0.4607], ["O", 0.6819, 0.3513, 0.8464], ["N", 0.2751, 0.7795, 0.5332], ["N", 0.0368, 0.1044, 0.5943], ["Si", 0.9248, 0.3327, 0.496], ["N", 0.8885, 0.2169, 0.8331], ["N", 0.2655, 0.9786, 0.9369], ["N", 0.2313, 0.3762, 0.8678], ["N", 0.8802, 0.788, 0.8468], ["Si", 0.2734, 0.1996, 0.7102], ["Si", 0.9078, 0.424, 0.9241], ["N", 0.4467, 0.6325, 0.7566], ["Si", 0.0347, 0.0939, 0.5407], ["O", 0.6931, 0.7008, 0.8948], ["Si", 0.773, 0.6258, 0.5113], ["Si", 0.2002, 0.4658, 0.9061], ["N", 0.3671, 0.1991, 0.7546], ["N", 0.0386, 0.4429, 0.5071]]}, "structure_after_r2scan": {"lattice_angstrom": [[11.115, 0.0, 0.0], [0.0, 11.115, 0.0], [0.0, 0.0, 32.883]], "sites_fractional": [["Ga", 0.9912, 0.0048, 0.4139], ["Ga", 0.2069, 0.2163, 0.4244], ["Ga", 0.9745, 0.4592, 0.4161], ["Ga", 0.2389, 0.7631, 0.4213], ["Ga", 0.4453, 0.9688, 0.42], ["Ga", 0.761, 0.2693, 0.4201], ["Ga", 0.487, 0.5025, 0.4264], ["Ga", 0.7827, 0.7897, 0.4327], ["P", 0.1254, 0.3669, 0.3792], ["As", 0.3686, 0.1321, 0.3816], ["P", 0.118, 0.8724, 0.3763], ["As", 0.3731, 0.6329, 0.3824], ["P", 0.6194, 0.386, 0.3831], ["As", 0.8657, 0.1337, 0.3751], ["P", 0.6157, 0.8695, 0.3887], ["As", 0.8718, 0.6309, 0.386], ["Ga", 0.0028, 0.2493, 0.3355], ["Ga", 0.2443, 0.9989, 0.3374], ["Ga", 0.0011, 0.7424, 0.3375], ["Ga", 0.2451, 0.4999, 0.3386], ["Ga", 0.5079, 0.2527, 0.3389], ["Ga", 0.7376, 0.9973, 0.3394], ["Ga", 0.5065, 0.7501, 0.3389], ["Ga", 0.7441, 0.5052, 0.3396], ["P", 0.125, 0.125, 0.2958], ["As", 0.375, 0.375, 0.2958], ["P", 0.125, 0.625, 0.2958], ["As", 0.375, 0.875, 0.2958], ["P", 0.625, 0.125, 0.2958], ["As", 0.875, 0.375, 0.2958], ["P", 0.625, 0.625, 0.2958], ["As", 0.875, 0.875, 0.2958], ["Ga", 0.0044, 0.0, 0.2535], ["Ga", 0.2456, 0.25, 0.2535], ["Ga", 0.0044, 0.5, 0.2535], ["Ga", 0.2456, 0.75, 0.2535], ["Ga", 0.5044, 0.0, 0.2535], ["Ga", 0.7456, 0.25, 0.2535], ["Ga", 0.5044, 0.5, 0.2535], ["Ga", 0.7456, 0.75, 0.2535], ["P", 0.125, 0.375, 0.2113], ["As", 0.375, 0.125, 0.2113], ["P", 0.125, 0.875, 0.2113], ["As", 0.375, 0.625, 0.2113], ["P", 0.625, 0.375, 0.2113], ["As", 0.875, 0.125, 0.2113], ["P", 0.625, 0.875, 0.2113], ["As", 0.875, 0.625, 0.2113], ["Ga", 0.0044, 0.25, 0.169], ["Ga", 0.2456, 0.0, 0.169], ["Ga", 0.0044, 0.75, 0.169], ["Ga", 0.2456, 0.5, 0.169], ["Ga", 0.5044, 0.25, 0.169], ["Ga", 0.7456, 0.0, 0.169], ["Ga", 0.5044, 0.75, 0.169], ["Ga", 0.7456, 0.5, 0.169], ["P", 0.125, 0.125, 0.1268], ["As", 0.375, 0.375, 0.1268], ["P", 0.125, 0.625, 0.1268], ["As", 0.375, 0.875, 0.1268], ["P", 0.625, 0.125, 0.1268], ["As", 0.875, 0.375, 0.1268], ["P", 0.625, 0.625, 0.1268], ["As", 0.875, 0.875, 0.1268], ["Ga", 0.0097, 0.0011, 0.0852], ["Ga", 0.246, 0.2492, 0.0801], ["Ga", 0.0066, 0.4933, 0.0824], ["Ga", 0.2538, 0.7443, 0.0847], ["Ga", 0.5, 0.0042, 0.0817], ["Ga", 0.75, 0.2486, 0.0867], ["Ga", 0.5066, 0.4973, 0.083], ["Ga", 0.7462, 0.7462, 0.0854], ["P", 0.1179, 0.3679, 0.0341], ["As", 0.3773, 0.1302, 0.0337], ["P", 0.1427, 0.8824, 0.0458], ["As", 0.378, 0.6235, 0.0396], ["P", 0.644, 0.3778, 0.045], ["As", 0.8787, 0.1284, 0.0444], ["P", 0.6217, 0.8682, 0.043], ["As", 0.8744, 0.6208, 0.0436], ["Ga", 0.9911, 0.2328, 0.9889], ["Ga", 0.2232, 0.0111, 0.9933], ["Ga", 0.0106, 0.7576, 0.0118], ["Ga", 0.2524, 0.4974, 0.9965], ["Ga", 0.5405, 0.2534, 0.9998], ["Ga", 0.7859, 0.9562, 0.012], ["Ga", 0.5151, 0.7423, 0.9958], ["Ga", 0.7285, 0.5253, 0.9977], ["N", 0.2323, 0.9291, 0.5972], ["N", 0.3291, 0.2143, 0.827], ["N", 0.0291, 0.8723, 0.6424], ["Si", 0.2226, 0.4348, 0.6751], ["O", 0.2269, 0.6701, 0.6067], ["Si", 0.0075, 0.1356, 0.7062], ["Si", 0.5217, 0.8715, 0.5589], ["Si", 0.656, 0.5852, 0.9262], ["O", 0.6711, 0.1946, 0.4584], ["N", 0.2312, 0.4122, 0.6235], ["Si", 0.0008, 0.5431, 0.5419], ["O", 0.6529, 0.5213, 0.7441], ["O", 0.5136, 0.5227, 0.556], ["Si", 0.7637, 0.023, 0.5547], ["N", 0.7857, 0.3162, 0.5222], ["Si", 0.9251, 0.2509, 0.7845], ["N", 0.0717, 0.09, 0.9653], ["N", 0.6946, 0.7342, 0.7198], ["Si", 0.7956, 0.0098, 0.7511], ["Si", 0.5493, 0.1403, 0.9105], ["Si", 0.2917, 0.7843, 0.5849], ["O", 0.1831, 0.6662, 0.4619], ["N", 0.3276, 0.1703, 0.5931], ["N", 0.4358, 0.2535, 0.9051], ["O", 0.3122, 0.6442, 0.8276], ["Si", 0.1482, 0.739, 0.5029], ["N", 0.7008, 0.1398, 0.8881], ["Si", 0.7201, 0.7251, 0.8487], ["Si", 0.4877, 0.9022, 0.8544], ["Si", 0.1646, 0.1767, 0.8244], ["N", 0.7261, 0.0496, 0.8017], ["Si", 0.2936, 0.0435, 0.5647], ["Si", 0.5727, 0.6419, 0.7289], ["N", 0.8729, 0.9269, 0.4444], ["N", 0.9024, 0.1367, 0.7465], ["Si", 0.0977, 0.9695, 0.615], ["N", 0.3792, 0.8169, 0.8788], ["N", 0.8371, 0.388, 0.7883], ["Si", 0.8016, 0.3895, 0.5677], ["O", 0.549, 0.0937, 0.6293], ["O", 0.9783, 0.7192, 0.9176], ["O", 0.8199, 0.0488, 0.9544], ["Si", 0.3787, 0.8585, 0.5071], ["N", 0.5278, 0.3189, 0.5117], ["N", 0.8471, 0.5378, 0.5478], ["N", 0.8276, 0.7485, 0.4919], ["N", 0.4128, 0.9734, 0.5417], ["Si", 0.374, 0.5491, 0.7968], ["Si", 0.5856, 0.4682, 0.8485], ["N", 0.9607, 0.7243, 0.7079], ["O", 0.9373, 0.1744, 0.665], ["N", 0.0072, 0.9561, 0.9074], ["O", 0.0468, 0.5178, 0.5872], ["O", 0.0663, 0.8166, 0.7848], ["Si", 0.4405, 0.1932, 0.6295], ["Si", 0.1285, 0.915, 0.8162], ["N", 0.6157, 0.8367, 0.83], ["N", 0.187, 0.3303, 0.7107], ["O", 0.993, 0.9796, 0.8244], ["Si", 0.4461, 0.4028, 0.9293], ["Si", 0.5457, 0.4813, 0.5092], ["N", 0.4916, 0.0016, 0.8963], ["O", 0.118, 0.658, 0.9807], ["Si", 0.1761, 0.9878, 0.4776], ["N", 0.7859, 0.0713, 0.6058], ["N", 0.5447, 0.4968, 0.8985], ["N", 0.4647, 0.9885, 0.8081], ["N", 0.8798, 0.2771, 0.9442], ["N", 0.1484, 0.0967, 0.7058], ["Si", 0.7675, 0.1185, 0.8436], ["Si", 0.1508, 0.3241, 0.5111], ["N", 0.1984, 0.6239, 0.901], ["Si", 0.3162, 0.3302, 0.5896], ["N", 0.1107, 0.5446, 0.668], ["N", 0.0472, 0.4757, 0.9305], ["N", 0.3009, 0.4425, 0.9448], ["O", 0.0506, 0.6745, 0.5314], ["Si", 0.7627, 0.176, 0.9372], ["O", 0.5091, 0.3929, 0.9726], ["O", 0.6879, 0.4121, 0.5965], ["Si", 0.6544, 0.9909, 0.6201], ["N", 0.8397, 0.8661, 0.7681], ["N", 0.6405, 0.9706, 0.7394], ["Si", 0.7547, 0.5203, 0.7809], ["Si", 0.5533, 0.4686, 0.6002], ["O", 0.57, 0.5947, 0.6268], ["Si", 0.1479, 0.3945, 0.7576], ["N", 0.8912, 0.3476, 0.4463], ["Si", 0.3542, 0.6395, 0.7127], ["N", 0.2789, 0.437, 0.7788], ["Si", 0.5273, 0.7344, 0.6397], ["N", 0.1833, 0.0501, 0.5268], ["N", 0.082, 0.2764, 0.789], ["Si", 0.9061, 0.1651, 0.6162], ["O", 0.8539, 0.6238, 0.7713], ["O", 0.3403, 0.5069, 0.6918], ["N", 0.6587, 0.9181, 0.5729], ["N", 0.4712, 0.4345, 0.8142], ["O", 0.8869, 0.4268, 0.8741], ["Si", 0.9196, 0.8809, 0.4908], ["N", 0.1219, 0.0787, 0.4416], ["N", 0.9136, 0.873, 0.9868], ["O", 0.6714, 0.1107, 0.5307], ["Si", 0.1521, 0.5472, 0.6182], ["Si", 0.6086, 0.9515, 0.7914], ["N", 0.6188, 0.1717, 0.9565], ["N", 0.2532, 0.2908, 0.4726], ["N", 0.7825, 0.5053, 0.942], ["O", 0.0713, 0.5176, 0.7462], ["Si", 0.3553, 0.0876, 0.7944], ["N", 0.6594, 0.5544, 0.4874], ["N", 0.0775, 0.8684, 0.4872], ["N", 0.1737, 0.1473, 0.8775], ["O", 0.8893, 0.3007, 0.5964], ["Si", 0.387, 0.9097, 0.9226], ["Si", 0.3749, 0.324, 0.792], ["Si", 0.0786, 0.6275, 0.9342], ["O", 0.3693, 0.193, 0.6734], ["Si", 0.9961, 0.8195, 0.8826], ["N", 0.9022, 0.9909, 0.5304], ["Si", 0.9534, 0.9825, 0.955], ["O", 0.4352, 0.8483, 0.9634], ["N", 0.446, 0.791, 0.5978], ["O", 0.218, 0.6947, 0.7189], ["N", 0.1413, 0.8217, 0.8582], ["N", 0.623, 0.8655, 0.6514], ["N", 0.0265, 0.2231, 0.516], ["N", 0.211, 0.0355, 0.8021], ["N", 0.4625, 0.3437, 0.6113], ["N", 0.4764, 0.7024, 0.6885], ["Si", 0.3733, 0.3521, 0.498], ["Si", 0.6581, 0.2358, 0.5051], ["Si", 0.8366, 0.7342, 0.7407], ["N", 0.688, 0.5771, 0.8262], ["Si", 0.3009, 0.2528, 0.8785], ["N", 0.42, 0.4895, 0.4779], ["Si", 0.817, 0.3557, 0.8398], ["N", 0.6154, 0.6323, 0.973], ["Si", 0.9326, 0.8533, 0.8063], ["Si", 0.2598, 0.7207, 0.867], ["N", 0.8263, 0.9385, 0.6952], ["Si", 0.9421, 0.8515, 0.68], ["Si", 0.6797, 0.8773, 0.6995], ["Si", 0.1347, 0.048, 0.9155], ["N", 0.276, 0.3659, 0.5413], ["O", 0.5141, 0.8002, 0.5138], ["Si", 0.0864, 0.6254, 0.7111], ["N", 0.3216, 0.9073, 0.4606], ["O", 0.6726, 0.348, 0.8472], ["N", 0.2739, 0.7711, 0.5319], ["N", 0.0333, 0.0945, 0.5937], ["Si", 0.9225, 0.3266, 0.496], ["N", 0.8792, 0.213, 0.8335], ["N", 0.2583, 0.9814, 0.9369], ["N", 0.2328, 0.381, 0.8689], ["N", 0.8737, 0.7849, 0.8481], ["Si", 0.268, 0.1935, 0.7105], ["Si", 0.8996, 0.4225, 0.9244], ["N", 0.4383, 0.629, 0.757], ["Si", 0.0329, 0.0876, 0.5397], ["O", 0.6846, 0.6998, 0.8955], ["Si", 0.7733, 0.618, 0.51], ["Si", 0.1957, 0.4662, 0.9072], ["N", 0.36, 0.1961, 0.7554], ["N", 0.0373, 0.4367, 0.5069]]}, "definitions": "The barrier for holes is the channel's valence edge less the insulator's, and that for electrons is the insulator's conduction edge less the channel's. By our own rule, the glass's valence edge passes over one filled level for every 20 anions, which in oxides usually puts it 0.2 to 0.7 eV under the highest, and with nitrogen can put it further. Its conduction edge passes over up to as many empty levels that are spread over fewer than ten atoms.", "run_times": ["r²SCAN and HSE06 on the channel's crystal in our DFT code (8 atoms): 49 s on 16 vCPUs (AMD EPYC).", "melt, quench and vibrations of the glass with PET-MAD, 6 runs (129 atoms): 2,822 to 3,154 s each on 4 vCPUs (AMD EPYC).", "r²SCAN relaxation of the glass in our DFT code, 5 runs (129 atoms): 83 to 142 s each on 16 vCPUs (AMD EPYC, Intel Xeon).", "levels of the glass in our DFT code, once with HSE06 and twice with dielectric-dependent PBE0, 5 runs (129 atoms): 141 to 441 s each on 16 vCPUs (AMD EPYC, Intel Xeon).", "r²SCAN relaxation of the glass in our DFT code, with no result: 363 s on 16 vCPUs (Intel Xeon).", "melt and quench of the insulator on the channel with PET-MAD, 10 runs (253 atoms): 692 to 1,811 s each on 16 vCPUs (AMD EPYC, Intel Xeon).", "r²SCAN relaxation of the stack in our DFT code, 10 runs (253 atoms): 152 to 381 s each on 16 vCPUs (AMD EPYC, Intel Xeon)."]}